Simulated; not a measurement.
{"formula": "Cs2LiSrBr5", "space_group": "Cmc2_1", "property": "relaxed structure and formation energy", "method": {"name": "r²SCAN+rVV10", "program": "dft", "known_error": "On compounds with a large volume per atom in our tests, it missed measured formation enthalpies by 0.06 eV per atom and volumes by 1.7% on average."}, "notes": ["A learned potential took the relaxation's first steps, and DFT finished it. No distortion of lower symmetry was looked for, except any that an order of spins or orbitals brings, so the crystal may be unstable against one.", "The hull is built from a list of measured and predicted phases of these elements, in the same method. Most of those were relaxed by a learned potential and then loosely by DFT, which in a few left the potential's cell as it was.", "A label such as Cs1 counts that element's sites, in the structure's order.", "Our list of phases has no other structure of this formula, so none was compared.", "The gap of a halide in r²SCAN+rVV10 is typically 25 to 35% too narrow, by our tests."], "values": {"formation_energy_eV_per_atom": -2.097, "energy_above_hull_meV_per_atom": 26, "cohesive_energy_eV_per_atom": 3.49, "band_gap_eV": 4.85, "gap_is_direct": true, "least_direct_gap_eV": 4.85, "density_g_per_cm3": 3.8, "volume_Å3_per_atom": 36.87, "magnetic_order": "none", "dimensions_of_bonding": 3, "is_polar": true, "nearest_neighbours_Å": {"Li–Br": 2.43, "Sr–Br": 2.97, "Cs–Br": 3.48}, "neighbours": {"Cs1": "8 Br at 3.50 to 3.92 Å", "Cs2": "8 Br at 3.48 to 4.21 Å", "Li": "4 Br (1 at 2.43, 2 at 2.60 and 1 at 2.72 Å) [LiBr₄, with angles of 100, 113 and 125°]", "Sr": "6 Br (1 at 2.97, 3 at 3.05 and 2 at 3.10 Å) [SrBr₆ octahedron, angles 83 to 98°]", "Br1": "2 Li at 2.60 Å (125° apart), 1 Sr at 3.05 Å and 2 Cs at 3.92 and 4.21 Å", "Br2": "2 Sr at 3.05 Å (98° apart) and 3 Cs (2 at 3.67 and 1 at 3.72 Å)", "Br3": "1 Li at 2.72 Å, 2 Sr at 3.10 Å and 3 Cs (1 at 3.80 and 2 at 3.91 Å)", "Br4": "1 Sr at 2.97 Å and 4 Cs (2 at 3.54 and 2 at 3.58 Å)", "Br5": "1 Li at 2.43 Å and 4 Cs (2 at 3.48 and 2 at 3.50 Å)"}, "shortest_distances_of_other_pairs_Å": {"Li–Sr": 3.96}, "lowest_mixture_of_other_formulas": [{"formula": "Cs3Li2Br5", "space_group": "Imm2", "share_of_atoms": 0.556, "formation_energy_eV_per_atom": -1.931, "structure_is_from": "the Materials Project"}, {"formula": "CsSr2Br5", "space_group": "P2_1/c", "share_of_atoms": 0.444, "formation_energy_eV_per_atom": -2.363, "structure_is_by_analogy": true}], "energy_above_that_mixture_meV_per_atom": 26}, "structure": {"cell": {"a": 4.613, "b": 19.676, "c": 14.626}, "sites": [["Cs", "4a", 0, 0.1111, 0], ["Cs", "4a", 0, 0.1315, 0.3562], ["Li", "4a", 0, 0.4551, 0.2603], ["Sr", "4a", 0, 0.1917, 0.6641], ["Br", "4a", 0, 0.037, 0.6791], ["Br", "4a", 0, 0.2989, 0.0277], ["Br", "4a", 0, 0.3208, 0.3047], ["Br", "4a", 0, 0.3425, 0.6762], ["Br", "4a", 0, 0.5059, 0.4119]], "relaxed_in": "r²SCAN+rVV10", "before_relaxation": {"source": "a calculated one from the Alexandria database", "space_group": "Cmc2_1", "cell": {"a": 4.654, "b": 20.642, "c": 15.181}, "sites": [["Cs", "4a", 0, 0.1089, 0], ["Cs", "4a", 0, 0.1287, 0.3511], ["Li", "4a", 0, 0.443, 0.2508], ["Sr", "4a", 0, 0.1974, 0.6564], ["Br", "4a", 0, 0.0486, 0.6704], ["Br", "4a", 0, 0.2963, 0.0219], ["Br", "4a", 0, 0.317, 0.2927], ["Br", "4a", 0, 0.3423, 0.672], ["Br", "4a", 0, 0.5, 0.3945]]}}, "notes_on_the_results": {"notes": ["The formation energy is relative to bcc Cs, bcc Li, fcc Sr (ferromagnetic in r²SCAN+rVV10, unlike the real metal; the moments lower it by about 8 meV per atom) and solid Br₂.", "No moments survive from a start with parallel spins.", "The band gap is direct, at Γ."]}, "run_times": {"relaxation_and_ground_state": ["The learned potential PET-MAD, first guess at the structure, which DFT may not use (18 atoms): 11 s on 4 vCPUs (AMD EPYC).", "r²SCAN+rVV10 single point (18 atoms, 20 k-points, spin-polarised): 52 s on 16 vCPUs (Intel Xeon).", "r²SCAN+rVV10 relaxation, 2 runs (18 atoms): 48 s (81 k-points, 2 steps) and 5.2 min (20 k-points, 16 steps) on 16 vCPUs.", "r²SCAN+rVV10 single point with band energies (18 atoms, 20 k-points, bands at 28 k-points): 38 s on 16 vCPUs (Intel Xeon).", "r²SCAN+rVV10 single point with band energies (18 atoms, 20 k-points, bands at 4 k-points): 52 s on 4 vCPUs (Intel Xeon).", "Together these used 2.1 vCPU-hours."]}}